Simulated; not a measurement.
{"formula": "RuP2", "space_group": "Pnnm", "property": "the gap and the moments in a hybrid functional", "method": {"name": "a hybrid functional, starting from the crystal as relaxed in r²SCAN", "program": "dft", "settings": {"hybrid": "B3LYP"}, "run_in": "B3LYP", "as_run": ["The DFT code calculated the crystal as relaxed in r²SCAN, with no atom moved, in B3LYP, which has 20% exact exchange at every range, with parameters fitted to molecules."], "in_general": "Bands and any moments are made self-consistent in the hybrid from the ground state's magnetic order, with atoms held and without spin–orbit coupling. The less a crystal screens, the more exact exchange it needs. In our tests against 125 nonmagnetic solids' measured gaps, HSE06 was mostly nearer where PBE0 gave under 5 eV, which averaged 0.5 too wide. PBE0 was nearer above. Beyond 6.5 eV both fell short. The DFT code gives the levels and the moments, and our own scripts find the band edges among them."}, "notes": ["The DFT code calculated the crystal as relaxed in r²SCAN, with no atom moved, in B3LYP, which has 20% exact exchange at every range, with parameters fitted to molecules."], "values": {"band_gap_by_B3LYP_in_eV": 1.46}, "structure": {"cell": {"a": 5.116, "b": 5.902, "c": 2.896}, "sites": [["Ru", "2a", 0, 0, 0], ["P", "4g", 0.1628, 0.3736, 0]], "relaxed_in": "r²SCAN", "starting_structure": "a measured one from the Crystallography Open Database"}, "notes_on_the_results": {"notes": ["Band gap (B3LYP): 1.46 eV, indirect, from the zone-boundary point k = (0, 0.5, 0.5) to a point near k = (0, 0, 0.22). The least direct gap is 2.17 eV, at a point near k = (0, 0.27, 0.24). r²SCAN's own gap is 0.62 eV, from a point near k = (0.49, 0.5, 0.14) to a point near k = (0, 0, 0.22), and its least direct gap is 1.12 eV. Here k is in the reciprocal axes of the conventional cell."]}, "run_times": {"this_calculation": ["B3LYP single point (6 atoms, 250 k-points): 14 s on 16 vCPUs (Intel Xeon).", "B3LYP single point with band energies (6 atoms, 250 k-points, bands at 7 k-points): 20 s on 16 vCPUs (Intel Xeon).", "Together these used 9.1 vCPU-minutes."]}}